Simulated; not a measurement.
{"step": "CH2CHNH2* → CHCHNH2* + H*", "face": "NiSi(010)", "about": "Part of a network of reactions for the thermal atomic layer deposition of NiSi on itself. The slab was cut from the crystal at rev-vdW-DF2's lattice (a = 5.156, b = 3.364, c = 5.600 Å), and is 6.7 Å thick, with its lowest 40% of atoms held and Ni and Si outermost. In rev-vdW-DF2 its surface energy is 16% above that of the lowest face that was tried, (111), at chemical potentials midway between those of the film's equilibria with its two neighbouring solids. In rev-vdW-DF2's tests of this slab with Cl, CO and an adatom, a finer k-mesh than the energies' moved an energy of adsorption by up to 0.01 eV (0.9%), a wider cell (where the site was the same) by 0.05 eV (3.9%), and more held layers by 0.03 eV (2.3%), where the percentages are of those energies' mean size. Large adsorbates in the wide cell also shift the top atoms sideways, by up to 0.5 Å, which those tests don't cover. ", "method": "Plane-wave PAW DFT in our DFT code. rev-vdW-DF2 made the structures and vibrations, from starts that learned potentials proposed, and r²SCAN+rVV10, optB88-vdW and RPBE are single points on those structures. optB88-vdW is close kin to rev-vdW-DF2, so their agreement shows little, and RPBE has no dispersion, so it binds large fragments too weakly. A star marks what is adsorbed. Each fragment is alone in its cell on a clean face, where a film that grows is crowded and rough. Energies are electronic, with no zero-point energy unless they say so. The slab is Ni40Si40, with its lowest 32 atoms held, in a cell of 1.16 nm² by 22.5 Å, with a dipole correction. Its k-mesh is 2×2 shifted for structures and 3×3 shifted for energies, which are extrapolated from a Gaussian smearing of 0.2 eV. Each energy had a search for lower electronic states. rev-vdW-DF2's also tested for a magnet, and the other methods have spin only where it found one. Wavenumbers are with the slab held still, so by the reduced mass the stretch of a bond to one of its atoms is too low, by up to about half where that atom is much the lighter. Reactants and products are each at their lowest found, and apart, from runs that aren't among those timed here. Free molecules and solids were relaxed in rev-vdW-DF2 too, in cells and meshes of their own, and each method has one cutoff for them and the slab. Atoms count as bonded within 1.22 times the sum of their covalent radii plus 0.1 Å, and hollows of different stacking aren't told apart.", "search": "The learned potential PET-MAD began 18 scans and 40 guesses with the bonds half made, and refined the lowest, which it also tried at 24 other places. Another learned potential climbed from 32 copies of the lowest tops. DFT tried 3 of the lowest paths, and a lower one may exist. Moves between sites and conformers are taken to be faster than the step. One calculator jumped between all these structures, which is the likely cause of any warning on its trajectory's energy.", "known_errors": ["Against 15 barriers of small molecules on Ru, Rh, Ir and NiAl, derived from measurements (three are those of functionals that match molecular beams, one of them RPBE), the mean absolute error was 0.41 eV (46% of the mean size) in rev-vdW-DF2, 0.50 (55%) in r²SCAN+rVV10, 0.35 (39%) in optB88-vdW and 0.16 (18%) in RPBE. On average rev-vdW-DF2 put the 7 from the gas 0.56 eV (77%) too low, the 5 splittings on the surface 0.29 eV (31%) too low and the 3 recombinations 0.28 eV (22%) too high. In rev-vdW-DF2, 29 differences between them of over 0.2 eV (0.87 on average) were 58% off, and 86% had the right sign. So rev-vdW-DF2 missed our pass mark (0.2 eV and 25%, with differences under 50% off and 85% right in sign). RPBE met it. Trends between faces are barely tested. No measured case had a halogen, a precursor or a large ligand, or was on Mo or a silicide.", "A random 162 steps were searched again on PET-MAD alone, about three times as hard and from another seed. In rev-vdW-DF2 its top was over 0.1 eV lower (about 14% of a typical barrier) in 24, and that much higher in 11. Only 10 of the lower ones were converged saddles that lead to the products, and those were at most 0.5 eV lower.", "As a test of the program alone, VASP made r²SCAN+rVV10 single points on the same structures for 1099 steps of smaller fragments without spin. Its barriers differed from our DFT code's by a mean 0.004 eV (0.6% of their mean size), and by at most 0.03."], "outcome": "The top is a saddle that was converged on DFT's forces, with a negative curvature along its mode. DFT relaxations from its two sides gave the structures before and after it. Those could stop at 0.05 eV/Å, so either may be a shelf and no true minimum.", "top_above_the_reactants_eV": {"rev-vdW-DF2": 1.55, "r²SCAN+rVV10": 1.73, "optB88-vdW": 1.6, "RPBE": 1.58, "range": "0.18 eV, 11% of their mean size (0.18 eV without RPBE)"}, "top_above_the_free_molecule_eV": {"rev-vdW-DF2": -0.85, "r²SCAN+rVV10": -1.1, "optB88-vdW": -0.74, "RPBE": 0.23, "range": "1.33 eV, 182% of their mean size (0.36 eV without RPBE)", "signs": "differ, but only by RPBE's"}, "reaction_energy_eV": {"rev-vdW-DF2": 0.6, "r²SCAN+rVV10": 0.52, "optB88-vdW": 0.6, "RPBE": 0.63, "range": "0.11 eV, 19% of their mean size (0.08 eV without RPBE)", "signs": "agree"}, "rates": {"about": "By transition-state theory, at kT/h over the highest in free energy of the top and the two sides, with no tunnelling, diffusion or count of equivalent paths. Where two fragments meet, a constant is per site, and is to be multiplied by both coverages. The adsorbate's atoms vibrate harmonically on a rigid slab, with imaginary modes and those under 50 cm⁻¹ raised to that, which understates the entropy of what is loosely bound.", "°C": [200, 300, 400], "forward": {"rev-vdW-DF2_zero_point_change_to_the_top_eV": -0.19, "rev-vdW-DF2_prefactor_over_the_top_at_300_°C_per_s": "1.1e+13", "log10_rate_constant_per_s": {"rev-vdW-DF2": [-1.6, 1.0, 2.9], "r²SCAN+rVV10": [-3.4, -0.5, 1.6], "optB88-vdW": [-2.1, 0.6, 2.5], "RPBE": [-1.9, 0.8, 2.7], "range": [1.8, 1.5, 1.3], "range_without_RPBE": [1.8, 1.5, 1.3]}}, "backward": {"rev-vdW-DF2_zero_point_change_to_the_top_eV": -0.06, "rev-vdW-DF2_prefactor_over_the_top_at_300_°C_per_s": "8.4e+12", "log10_rate_constant_per_s": {"rev-vdW-DF2": [3.3, 5.1, 6.3], "r²SCAN+rVV10": [0.7, 2.8, 4.4], "optB88-vdW": [2.9, 4.6, 5.9], "RPBE": [3.3, 5.0, 6.2], "range": [2.6, 2.3, 1.9], "range_without_RPBE": [2.6, 2.3, 1.9]}}, "from_the_gas": {"about": "Of an ideal gas that is trapped at every collision, and then either leaves or takes this step, on 15 sites a nm².", "collisions_per_site_and_s_at_10_Pa": [12000.0, 11000.0, 10000.0], "log10_chance_per_collision": {"rev-vdW-DF2": [0.0, 0.0, 0.0], "r²SCAN+rVV10": [0.0, 0.0, 0.0], "optB88-vdW": [0.0, 0.0, -0.1], "RPBE": [-7.5, -7.1, -6.9], "range": [7.5, 7.1, 6.9], "range_without_RPBE": [0.0, 0.0, 0.1]}}}, "in_rev-vdW-DF2": {"apart": {"CH2CHNH2*": "C to 1 Si (×2); N to 1 Ni", "CHCHNH2*": "C to 1 Ni and 1 Si; C to 1 Si; N to 1 Si", "H*": "H to 1 Si"}, "along_the_path": {"before": {"eV_against_the_top_on_the_structures_mesh": -1.55, "parting_C1–H2_Å": 1.1, "bonded": "C to 1 Si (×2); N to 1 Ni"}, "top": {"eV_against_the_top_on_the_structures_mesh": 0.0, "parting_C1–H2_Å": 1.79, "bonded": "C to 1 Si (×2); H to 2 Ni; N to 1 Ni"}, "after": {"eV_against_the_top_on_the_structures_mesh": -0.27, "parting_C1–H2_Å": 2.7, "bonded": "C to 1 Ni and 1 Si; H to 2 Ni; C to 1 Si; N to 1 Ni"}}, "at_the_top": {"bonds_to_the_slab_Å": {"C1–Si(s)": [1.9], "H2–Ni(s)": [1.62, 1.78], "C4–Si(s)": [1.96], "N6–Ni(s)": [2.08]}, "own_bonds_Å": {"C1–H3": 1.1, "C1–C4": 1.52, "C4–H5": 1.11, "C4–N6": 1.5, "N6–H7": 1.03, "N6–H8": 1.03}, "bader_charge_e": -1.39, "bader_charges_e": {"C1": -0.79, "H2": -0.1, "H3": 0.04, "C4": -0.3, "H5": 0.02, "N6": -0.97, "H7": 0.36, "H8": 0.36}, "work_function_eV": {"clean": 5.01, "with_it": 4.27}, "d_band_centre_of_the_bonded_atoms_when_clean_eV": -1.77, "largest_move_of_a_slab_atom_Å": 0.32, "wavenumbers_cm-1": "683i 170 257 319 375 485 525 597 631 666 779 890 936 990 1013 1131 1203 1249 1406 1562 2905 3005 3271 3359", "structure_Å": "C1 0.00 0.00 1.31; H2 1.69 0.42 0.88; H3 0.03 -0.64 2.20; C4 -0.13 1.49 1.58; H5 0.43 1.81 2.48; N6 -1.59 1.85 1.73; H7 -1.99 1.36 2.53; H8 -1.68 2.86 1.91; Si(s) -1.27 -0.29 -0.07; Ni(s) 1.87 -0.97 0.09; Ni(s) 2.75 1.43 -0.13; Si(s) 0.63 2.35 0.00; Ni(s) -2.78 1.48 0.07"}}, "notes": ["No barrier was sought between the gas and its adsorbed state."], "run_times": ["a search for a fragment's poses with the learned potential PET-MAD (88 atoms): 421 s on 16 vCPUs (Intel Xeon).", "a search for a step's saddles with the learned potential PET-MAD (88 atoms): 710 s on 16 vCPUs (Intel Xeon).", "rev-vdW-DF2 search for a saddle and its ends in our DFT code, with the learned potential PET-MAD choosing the steps (88 atoms): 1,103 s on 16 vCPUs (AMD EPYC).", "rev-vdW-DF2 relaxation of a slab in our DFT code (80 atoms): 40 s on 16 vCPUs (Intel Xeon).", "rev-vdW-DF2 single point on a slab in our DFT code, with a search for lower electronic states, 3 runs (80 to 88 atoms): 25 to 1,113 s each on 16 vCPUs (AMD EPYC, Intel Xeon).", "r²SCAN+rVV10 single point on a slab in our DFT code, with a search for lower electronic states, 2 runs (80 to 88 atoms): 243 to 372 s each on 16 vCPUs (Intel Xeon).", "optB88-vdW single point on a slab in our DFT code, with a search for lower electronic states, 2 runs (80 to 88 atoms): 48 to 51 s each on 16 vCPUs (AMD EPYC, Intel Xeon).", "RPBE single point on a slab in our DFT code, with a search for lower electronic states, 2 runs (80 to 88 atoms): 28 to 45 s each on 16 vCPUs (AMD EPYC).", "searches for saddles and their ends with a learned potential, and not DFT (88 atoms): 24 s on one shared H100.", "rev-vdW-DF2 force constants of an adsorbate by finite differences in our DFT code, 2 runs (88 atoms): 328 to 552 s each on 16 vCPUs (AMD EPYC)."]}